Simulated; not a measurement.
{"formula": "Sr4PSe2", "space_group": "Cmcm", "property": "Bader charges", "method": {"name": "r²SCAN+rVV10, with Bader's analysis of the density", "program": "our DFT code", "known_error": "In our tests on over 100 crystals, our DFT code's and VASP's mean charges of an element differed by 0.01 e in the median, and by about 0.3 e at most, in perchlorates, where our DFT code's match a calculation with all the electrons."}, "notes": ["Sites are numbered by element in the order of the structure's list, and are given only where an element's atoms differ by 0.05 e or more.", "A Bader charge is not an oxidation state: in a salt it's usually smaller, and in an alloy it also counts how the atoms share the space.", "Our own script averages the atoms' charges, and gives any maximum of the density on a bond between two like atoms of a non-metal or metalloid to those atoms.", "The remaining notes are on the crystal's structure and ground state.", "r²SCAN+rVV10 can choose the wrong magnetic order, or give one to a crystal that really has none."], "structure": {"cell": {"a": 4.337, "b": 14.225, "c": 14.653}, "sites": [["Sr", "4a", 0, 0, 0], ["Sr", "4c", 0, 0.4593, 0.25], ["Sr", "8f", 0, 0.2772, 0.6308], ["P", "4c", 0, 0.114, 0.25], ["Se", "8f", 0, 0.3646, 0.059]], "relaxed_in": "r²SCAN+rVV10", "starting_structure": "a calculated one from the Alexandria database"}, "values": {"mean_charges_e": {"Sr": 1.37, "P": -2.11, "Se": -1.56}, "charges_of_unlike_sites_e": {"Sr1": null, "Sr2": null, "Sr3": null}, "mean_basin_volumes_Å3": {"Sr": 22.2, "P": 48.6, "Se": 41.3}, "electrons_outside_the_atoms_per_formula_unit": null}, "ground_state": {"method": "r²SCAN+rVV10", "program": "our DFT code", "energy_above_hull_meV_per_atom": 94, "magnetic_order": "antiferromagnetic"}, "notes_on_the_results": {"notes": ["The density has maxima away from the nuclei, whose electrons belong to no atom.", "Some maxima of the density away from the nuclei are so faint that a small change of the density could remove them, so we give no value for the electrons outside the atoms or the charges of Sr's sites. Summed over a formula unit's atoms, the charges equal the number of those electrons, so the mean charges share that doubt.", "The basins leave out 3% of the cell, where the density is under 0.001 electrons per bohr³ or belongs to no atom.", "The remaining notes are on the crystal's structure and ground state.", "Each spin is spread over several atoms or lies between them. The spin density's absolute value adds up to 0.89 μB per formula unit, and the moments within atomic spheres, without their signs, to 0.17. The state that counts as parallel spins has a net moment of 0.99 μB per formula unit."]}, "run_times": {"this_property": ["Our DFT code, r²SCAN+rVV10 single point with Bader charges (28 atoms, 96 k-points, spin-polarised): 5.1 min on 16 vCPUs (Intel Xeon)."]}}